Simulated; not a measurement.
{"formula": "Cs2CaPd3F12", "space_group": "R-3m", "property": "magnetic ground state among collinear orders", "method": {"name": "r²SCAN", "program": "dft", "known_error": "On oxides and halides that come out as metals without a U in our tests, it told rightly whether a magnet has a net moment or is an antiferromagnet in 25 of 44, and gave moments to 32 of 38 that have no magnetic order. Its competing phases and elements may have used any of our builds. Put on one zero, their energies agreed within 0.13 meV per atom in nine of ten, but about one magnetic run in fifty ended in another state."}, "notes": ["The moments are spins alone, and a site's is that within a sphere whose radius is about 0.4 of its atom's shortest bond.", "A label such as F1 counts that element's sites, in the structure's order.", "Without a U, r²SCAN can turn an insulating oxide or halide with moments into a metal.", "r²SCAN can give a metal moments that are too large, or that the real one lacks, and can choose the wrong order."], "caution": "Some of these results are doubtful; see the notes after them.", "values": {"magnetic_order": "antiferromagnetic", "kind_of_order_is_decided_in_this_method": false, "net_moment_μB_per_formula_unit": 0.0, "site_moments_μB": {"Pd": [0.94, -0.94, 0.46, -0.46], "F1": [0.06, -0.06, 0.01, -0.01], "F2": [0.04, -0.04, 0.01, -0.01]}, "list_of_orders": [{"order": "spins opposed in 2/3 of the Pd–Pd pairs at 3.91 Å, 2/3 at 6.51 Å and 2/3 at 6.77 Å", "energy_meV_per_magnetic_atom": -26}, {"order": "the ground state's order (spins opposed in 2/3 of the Pd–Pd pairs at 3.91 Å, 1/3 at 6.51 Å and 2/3 at 6.77 Å)", "energy_meV_per_magnetic_atom": -26}, {"order": "spins opposed in 2/3 of the Pd–Pd pairs at 3.91 Å, 1/3 at 6.51 Å and 1/3 at 6.77 Å", "energy_meV_per_magnetic_atom": -15.0}, {"order": "spins opposed in 2/3 of the Pd–Pd pairs at 3.91 Å, 2/3 at 6.51 Å and 1/3 at 6.77 Å", "energy_meV_per_magnetic_atom": -14.8}, {"order": "parallel spins", "energy_meV_per_magnetic_atom": 0}]}, "structure": {"cell": {"a": 7.823, "c": 18.304}, "sites": [["Cs", "6c", 0, 0, 0.3813], ["Ca", "3a", 0, 0, 0], ["Pd", "9d", 0.5, 0, 0.5], ["F", "18h", 0.1326, 0.8674, 0.1796], ["F", "18h", 0.1462, 0.8538, 0.9417]], "relaxed_in": "r²SCAN", "starting_structure": "a calculated one from the Alexandria database"}, "ground_state": {"method": "r²SCAN", "program": "dft", "energy_above_hull_meV_per_atom": 50}, "notes_on_the_results": {"notes": ["By their coarse meshes of k-points, the list's energies can be several meV off.", "The magnetic order is undecided, since the lowest states are too close to rank with confidence. One of them has a net moment of 2.0 μB per formula unit, and the values are for another. Spins are parallel out to 3.91 Å, and opposed in all of the Pd–Pd pairs at 6.51 Å and in none at 6.77 Å. That leaves out the Pd atoms with smaller moments. The spins form alternating (001) layers, 6.1 Å apart. The pairs that F bridges at over 140° are Pd–F–Pd at 3.91 Å (140°), 2/3 opposed.", "This is the lowest state found from 12 collinear starts. The list's distances and energies, per magnetic atom, are from rougher runs with fewer k-points, on one structure close to the final one. With the two compared states relaxed and with the full k-points, this state lies 86 meV per magnetic atom below parallel spins. The order that is lowest in the list ends 0.7 meV per magnetic atom above this one. The list leaves out further states, from −1.2 up. The atoms that count as magnetic here are 2/3 of the Pd.", "In its magnetic order, a distortion strains the crystal by up to 2.7% and shifts atoms by up to 0.10 Å, which is averaged out in the structure that is given. Before that averaging, 2/3 of Pd has 6 F (4 at 2.04 and 2 at 2.14 Å) and 1/3 has 6 F (2 at 1.93 and 4 at 2.06 Å)."]}}